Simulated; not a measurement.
{"formula": "TiRuP", "space_group": "P-62m", "property": "plasma frequency and Fermi velocity", "method": {"name": "r²SCAN", "program": "The DFT code and BoltzTraP2 26.3.1", "known_error": "In our tests on 28 metals, its plasma frequencies missed the measured ones by 13% in the median and were mostly too high, most of all in the magnets Fe and FeSn, at 1.7 and 2.6 times the measured."}, "notes": ["BoltzTraP2 interpolated the bands from 160 irreducible k-points. The sums over the Fermi surface are at 300 K, without spin–orbit coupling. The plasma frequency is Drude's, unscreened. All electrons are taken to have one mean free path λ, which isn't calculated. Correlations that make electrons heavier are left out.", "The remaining notes are on the crystal's structure and ground state.", "A real form can lie above another if it is made at high pressure or temperature. DFT can also misrank two forms, as r²SCAN puts rutile above anatase, and hcp Co above bcc."], "caution": "The crystal's structure or ground state is in some doubt; see the notes after the results.", "values": {"plasma_frequency_eV": 2.6, "rms_fermi_velocity_1e5_m_per_s": 1.84, "resistivity_times_mean_free_path_1e-16_ohm_m2": 15.3, "lowest_plasma_frequency_eV": 1.77, "highest_plasma_frequency_eV": 3.74, "resistivity_times_mean_free_path_along_best_axis_1e-16_ohm_m2": 7.83, "resistivity_times_mean_free_path_along_worst_axis_1e-16_ohm_m2": 29.3}, "structure": {"cell": {"a": 6.224, "c": 3.663}, "sites": [["Ti", "3f", 0.4173, 0, 0], ["Ru", "3g", 0.7489, 0, 0.5], ["P", "1a", 0, 0, 0], ["P", "2d", "1/3", "2/3", 0.5]], "relaxed_in": "r²SCAN", "starting_structure": "a calculated one from the Materials Project"}, "ground_state": {"method": "r²SCAN", "program": "dft", "energy_above_hull_meV_per_atom": 12, "magnetic_order": "none"}, "notes_on_the_results": {"notes": ["The plasma frequency is 1.77 eV in the ab plane and 3.74 along c, with a root mean square of 2.60.", "The resistivity times λ is 29.3 × 10⁻¹⁶ Ω m² in the ab plane and 7.83 along c, with a harmonic mean of 15.3.", "The remaining notes are on the crystal's structure and ground state.", "The crystal lies 12 meV per atom above another structure of this formula, one built by analogy with a form of TiFeP, in space group Pnma."]}, "run_times": {"this_property": ["r²SCAN single point with band energies, 2 runs (9 atoms, 539 k-points): 20 s (bands at 70 k-points) and 28 s (bands at 160 k-points) on 4 vCPUs (AMD EPYC).", "r²SCAN single point with band energies (9 atoms, 539 k-points, bands at 320 k-points): 26 s on 16 vCPUs (Intel Xeon).", "BoltzTraP2, band interpolation and Boltzmann transport, 2 runs (9 atoms, 6 bands): 4 s (160 irreducible k-points) and 6 s (70 irreducible k-points) on 4 vCPUs (Intel Xeon).", "Together these used 11 vCPU-minutes."]}}